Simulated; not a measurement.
{"formula": "Zr2CBi", "space_group": "P6_3/mmc", "property": "plasma frequency and Fermi velocity", "method": {"name": "r²SCAN", "program": "The DFT code and BoltzTraP2 26.3.1", "known_error": "In our tests on 28 metals, its plasma frequencies missed the measured ones by 13% in the median and were mostly too high, most of all in the magnets Fe and FeSn, at 1.7 and 2.6 times the measured."}, "notes": ["BoltzTraP2 interpolated the bands from 665 irreducible k-points. The sums over the Fermi surface are at 300 K, without spin–orbit coupling. The plasma frequency is Drude's, unscreened. All electrons are taken to have one mean free path λ, which isn't calculated. Correlations that make electrons heavier are left out."], "structure": {"cell": {"a": 3.478, "c": 14.372}, "sites": [["Zr", "4f", "1/3", "2/3", 0.5831], ["C", "2a", 0, 0, 0], ["Bi", "2c", "1/3", "2/3", 0.25]], "relaxed_in": "r²SCAN", "starting_structure": "a calculated one, made by putting other elements into a structure from the Materials Project or the Crystallography Open Database and relaxing it with the learned potential PET-OMat"}, "values": {"plasma_frequency_eV": 5.42, "rms_fermi_velocity_1e5_m_per_s": 6.84, "resistivity_times_mean_free_path_1e-16_ohm_m2": 11.7, "lowest_plasma_frequency_eV": 3.27, "highest_plasma_frequency_eV": 6.22, "resistivity_times_mean_free_path_along_best_axis_1e-16_ohm_m2": 8.8, "resistivity_times_mean_free_path_along_worst_axis_1e-16_ohm_m2": 34.7}, "ground_state": {"method": "r²SCAN", "program": "dft", "energy_above_hull_meV_per_atom": 1, "magnetic_order": "none"}, "notes_on_the_results": {"notes": ["The plasma frequency is 6.22 eV in the ab plane and 3.27 along c, with a root mean square of 5.42. On their own k-mesh, these sums have 0.45 states per eV and atom at the Fermi level.", "The resistivity times λ is 8.80 × 10⁻¹⁶ Ω m² in the ab plane and 34.7 along c, with a harmonic mean of 11.7."]}, "run_times": {"this_property": ["r²SCAN single point with band energies, 2 runs (8 atoms, 363 k-points): 11 s (bands at 63 k-points) and 14 s (bands at 120 k-points) on 4 vCPUs (AMD EPYC).", "r²SCAN single point with band energies, 5 runs (8 atoms, 363 k-points): from 7 s (bands at 280 k-points) to 12 s (bands at 320 k-points) on 16 vCPUs (AMD EPYC), summing to 50 s.", "BoltzTraP2, band interpolation and Boltzmann transport, 4 runs (8 atoms, 8 bands): from 10 s (120 irreducible k-points) to 17 s (665 irreducible k-points) on 4 vCPUs (AMD EPYC), summing to 54 s.", "Together these used 19 vCPU-minutes."]}}